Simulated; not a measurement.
{"property": "core-level binding energies and their shifts (XPS)", "surface": "bare NiSi(010), in the setting Pnma, whose b is the shortest axis", "species": "MgCp2 (bis(cyclopentadienyl)magnesium), after a reaction on the surface. It is split into C5H5Mg (bonded to the surface's Ni) and C5H5 (bonded to the surface's Ni and Si). Within the adsorbate 5 Mg–C bonds opened.", "structure_from": "r²SCAN+rVV10 in our DFT code relaxed it, after a search with a learned potential. That search was for the whole adsorbate and met this product on the way, so other products may lie lower, and the barrier to it wasn't calculated. In that functional it lies at -2.28 eV from the clean slab and the free adsorbate.", "series": ["Core levels of the products of the adsorption of the compounds MCp2 on bare NiSi(010), in the setting Pnma, whose b is the shortest axis, changing the central atom M", "Core levels of the products of the adsorption of MgCp2 on bare silicides and aluminides, changing the compound"], "slab": "The slab was cut from the bulk crystal, with 5 atomic layers. The lowest 2 are held at the bulk's places. Here its cell has 40 Ni, 40 Si, Mg, 10 C and 10 H in all, on 1.13 nm², which makes 0.89 of the added species per nm². This five-layer slab takes a (1×2) distortion of up to 0.5 Å, which is calculated and not a measured one, and an adsorbate can change it. The clean face is metastable, as a rearranged form of a slab of 80 atoms lies about 0.1 eV lower in r²SCAN+rVV10.", "definition": "A binding energy is the energy that takes one electron out of that atom's core shell, with the other electrons relaxed and the nuclei held, as in the main line of an X-ray photoelectron spectrum (XPS). It counts from the Fermi level. For a shift from a gas, the clean face's work function is added. A shift is this line less the other, so that a positive one is a higher binding energy. Its initial-state part is the change in the depth of the shell's Kohn–Sham level without a hole, and its final-state part is the rest, which is negative where the hole is better screened. Satellites, multiplets and vibrations are left out.", "method": "Plane-wave PAW DFT in VASP 6.6.1, in r²SCAN, RPBE and PBEsol, all on that one structure, with a cutoff of 450 eV, real-space projectors, Gaussian smearing of 0.15 eV, a shifted 3×3 mesh, and the Coulomb kernel cut off across the vacuum. The PAW files are Ni, Si_GW, Mg_GW, C and H. Each energy is the difference of two self-consistent total energies, with and without the hole (ΔSCF). The hole is spherical and has no spin, and the rest of the core is frozen. The runs have no spin. The electron goes to the Fermi level. Our own classical correction, for a charge and its mirror image with the calculated dipole, takes out the repulsion of the hole's periodic images. Charges are Bader's, from critic2, and count the hole's own. They're only a rough guide to a shift, since a hole makes its atom's basin swell, and the border between two atoms of one element moves easily. So a species' gain of Bader electrons overstates what the hole draws from the slab, most of all where its atom is bonded to the surface. A bond here is a distance within about 0.4 Å of the sum of two covalent radii.", "scale": "The calculation gives only differences, so each functional is made to match one measured line of each element, which no shift depends on: Mg 2p3/2 at 49.5 eV from the Fermi level in magnesium (as given by the X-Ray Data Booklet); C 1s at 290.84 eV in CH4 gas (as given by Wang and Chong, 2025); Ni 2p3/2 at 852.8 eV from the Fermi level in NiAl (as given by Hsu et al., 1988); Si 2p3/2 at 107.1 eV in SiH4 gas (our estimate from the 107.3 eV that Ozaki et al., 2016 give for Si 2p, which we take for the doublet's centre).", "known_errors": "Our lab check was on faces of metals, clean and with atoms or small molecules. r²SCAN missed 19 measured shifts of the substrate's own top atoms by 0.07 eV on average, or 20% of their mean size (RPBE by 0.06 eV and PBEsol by 0.06 eV), and by 0.1 at most, and had the right sign in 15 of the 15 of 0.2 eV or more. It missed 34 binding energies by 0.20 eV on average, or 0.05% (RPBE by 0.26 eV and PBEsol by 0.27 eV), and by 0.7 at most. In a change of those from one species or surface to another it missed by 0.29 eV, or 23% of the changes' mean size. That met our own marks. It had no case like this one, with such a species on this sort of substrate, so these values' errors may be larger. The scale of Mg and Ni is set in a metallic crystal, and carries over to other materials less well. On such scales r²SCAN's binding energies of gases were off from measurements by -0.1 to +0.1 eV for Sn, -1.2 to -0.3 eV for Ti, -1.1 to -0.3 eV for Cr, +0.3 to +0.4 eV for Fe and +0.2 to +0.9 eV for Co (at most 0.3%), and no other element was tested. A distance between such a line and another element's has that error too, and shifts between like compounds should be surer. On the molecules by which we chose the PAW files, r²SCAN's shifts differed on average from those of all-electron PySCF, whose whole core relaxes, by 0.29 eV for Mg (12%; 4 molecules; 0.07 eV in the final-state part alone), 0.05 eV for C (1%; 10 molecules; 0.03 eV in the final-state part alone), 0.08 eV for Ni (8%; 3 molecules; 0.23 eV in the final-state part alone) and 0.18 eV for Si (7%; 6 molecules; 0.11 eV in the final-state part alone). In tests on Al, Cu or Ru, a line moved by 0.02 eV on average and 0.07 at most with the holes twice as far apart, at the same coverage (6 holes, in PBEsol); by 0.01 eV on average and 0.02 at most with a finer k-mesh (6 holes, in PBEsol); by 0.04 eV on average and 0.14 at most with a cutoff of 600 eV and exact projectors (6 holes, in r²SCAN). At the top of a tall species the holes' distance moved one by 0.11 eV. No thicker slab of a metal was tested. No shift of a surface species from a free molecule was checked against measurements, and such a one also has the error of the face's vacuum level. The lines are for this coverage, and include the field of the species in the other cells. In three PBEsol tests outside metals, a quarter of the coverage moved a line by 0.14 to 0.37 eV, or 14 to 27% of the species' change to the vacuum level. A line also depends on its structure: bonds 0.02 Å shorter moved one molecule's Hf 4f by 0.22 eV.", "not_calculated": "The lines of 1 further sort of atom in or beside the species.", "substrate": {"about": "Its own lines are of a hole in a supercell of 96 atoms of the bulk crystal, at the slab's calculated lattice. The scales' crystals have lattices of their own, so even a pure metal's line can differ a little from the one that sets its scale.", "binding_energy_eV": {"Ni 2p3/2": {"r²SCAN": 853.74, "RPBE": 853.68, "PBEsol": 853.66}, "Si 2p3/2": {"r²SCAN": 99.57, "RPBE": 99.68, "PBEsol": 99.77}}, "clean_face's_work_function_eV": {"r²SCAN": 4.72, "RPBE": 4.54, "PBEsol": 4.73}, "work_function_with_the_species_in_r²SCAN_eV": 4.27}, "lines": [{"line": "Mg 2p3/2", "atom": "Mg1", "which_is": "Mg in C5H5Mg, bonded to 5 C, and to 2 Ni of the surface", "atoms_like_it_with_itself": 1, "bond_lengths_ang": {"C": [2.33, 2.33, 2.33, 2.33, 2.34], "surface Ni": [2.58, 2.67]}, "height_over_the_clean_face's_outermost_heavy_atom_ang": 2.1, "binding_energy_eV": {"r²SCAN": 50.13, "RPBE": 50.09, "PBEsol": 49.99}, "shifts": [{"from": "free MgCp2's Mg bonded to 10 C", "eV": {"r²SCAN": -1.81, "RPBE": -1.9, "PBEsol": -1.78}, "initial-state_part_in_r²SCAN_eV": 0.68, "final-state_part_in_r²SCAN_eV": -2.49}], "in_r²SCAN": {"bader_charge_without_and_with_the_hole_e": [1.57, 1.39], "species'_gain_of_bader_electrons_with_the_hole": 1.1, "correction_for_the_hole's_images_already_included_eV": -0.03}}, {"line": "C 1s", "atom": "C2", "which_is": "C in C5H5, bonded to H and 2 C, and to Si of the surface", "atoms_like_it_with_itself": 1, "bond_lengths_ang": {"H": [1.09], "C": [1.49, 1.5], "surface Si": [1.92]}, "height_over_the_clean_face's_outermost_heavy_atom_ang": 1.9, "binding_energy_eV": {"r²SCAN": 284.33, "RPBE": 284.35, "PBEsol": 284.43}, "shifts": [{"from": "free MgCp2's C bonded to H, 2 C and Mg", "eV": {"r²SCAN": -0.92, "RPBE": -1.01, "PBEsol": -0.92}, "initial-state_part_in_r²SCAN_eV": 1.43, "final-state_part_in_r²SCAN_eV": -2.35}], "in_r²SCAN": {"bader_charge_without_and_with_the_hole_e": [-0.64, -1.37], "species'_gain_of_bader_electrons_with_the_hole": 0.65, "correction_for_the_hole's_images_already_included_eV": -0.01}}, {"line": "C 1s", "atom": "C3", "which_is": "C in C5H5, bonded to H and 2 C, and to Ni of the surface", "atoms_like_it_with_itself": 4, "bond_lengths_ang": {"H": [1.08], "C": [1.4, 1.46], "surface Ni": [2.21]}, "height_over_the_clean_face's_outermost_heavy_atom_ang": 2.3, "binding_energy_eV": {"r²SCAN": 284.4, "RPBE": 284.39, "PBEsol": 284.49}, "shifts": [{"from": "free MgCp2's C bonded to H, 2 C and Mg", "eV": {"r²SCAN": -0.85, "RPBE": -0.96, "PBEsol": -0.86}, "initial-state_part_in_r²SCAN_eV": 1.77, "final-state_part_in_r²SCAN_eV": -2.62}], "in_r²SCAN": {"bader_charge_without_and_with_the_hole_e": [-0.07, -1.24], "species'_gain_of_bader_electrons_with_the_hole": 0.74, "range_of_the_like_atoms'_initial-state_shifts_from_this_one_eV": [-0.04, 0.16], "correction_for_the_hole's_images_already_included_eV": -0.01}}, {"line": "C 1s", "atom": "C4", "which_is": "C in C5H5Mg, bonded to H, 2 C and Mg", "atoms_like_it_with_itself": 5, "bond_lengths_ang": {"H": [1.08], "C": [1.42, 1.42], "Mg": [2.33]}, "height_over_the_clean_face's_outermost_heavy_atom_ang": 4.1, "doubt": "The hole draws much of an electron from the slab, although it lies over 4 Å above the surface. That state may be weak in a spectrum, whose main line would then lie higher.", "binding_energy_eV": {"r²SCAN": 284.45, "RPBE": 284.45, "PBEsol": 284.51}, "shifts": [{"from": "free MgCp2's C bonded to H, 2 C and Mg", "eV": {"r²SCAN": -0.8, "RPBE": -0.9, "PBEsol": -0.84}, "initial-state_part_in_r²SCAN_eV": 0.69, "final-state_part_in_r²SCAN_eV": -1.49}], "in_r²SCAN": {"bader_charge_without_and_with_the_hole_e": [-0.21, -1.28], "species'_gain_of_bader_electrons_with_the_hole": 0.48, "range_of_the_like_atoms'_initial-state_shifts_from_this_one_eV": [-0.01, 0.05], "correction_for_the_hole's_images_already_included_eV": -0.18}}, {"line": "Ni 2p3/2", "atom": "Ni5", "which_is": "surface Ni bonded to 5 Si, and to 2 C of the species", "atoms_like_it_with_itself": 1, "bond_lengths_ang": {"Si": [2.31, 2.39, 2.53, 2.6, 2.62], "species C": [2.21, 2.26]}, "height_over_the_clean_face's_outermost_heavy_atom_ang": 0.2, "binding_energy_eV": {"r²SCAN": 852.81, "RPBE": 852.8, "PBEsol": 852.82}, "shifts": [{"from": "the substrate's own line", "eV": {"r²SCAN": -0.92, "RPBE": -0.88, "PBEsol": -0.84}, "initial-state_part_in_r²SCAN_eV": -0.65, "final-state_part_in_r²SCAN_eV": -0.27}], "in_r²SCAN": {"bader_charge_without_and_with_the_hole_e": [-0.05, 0.23], "correction_for_the_hole's_images_already_included_eV": 0.0}}, {"line": "Si 2p3/2", "atom": "Si6", "which_is": "surface Si bonded to 4 Ni and Si, and to C of the species", "atoms_like_it_with_itself": 1, "bond_lengths_ang": {"Ni": [2.3, 2.32, 2.34, 2.62], "Si": [2.45], "species C": [1.92]}, "height_over_the_clean_face's_outermost_heavy_atom_ang": 0.0, "binding_energy_eV": {"r²SCAN": 99.56, "RPBE": 99.64, "PBEsol": 99.74}, "shifts": [{"from": "the substrate's own line", "eV": {"r²SCAN": -0.01, "RPBE": -0.04, "PBEsol": -0.02}, "initial-state_part_in_r²SCAN_eV": 0.0, "final-state_part_in_r²SCAN_eV": -0.01}], "in_r²SCAN": {"bader_charge_without_and_with_the_hole_e": [0.91, -0.01], "correction_for_the_hole's_images_already_included_eV": 0.0}}, {"line": "Ni 2p3/2", "atom": "Ni7", "which_is": "surface Ni bonded to 4 Si, and to 2 C of the species", "atoms_like_it_with_itself": 1, "bond_lengths_ang": {"Si": [2.22, 2.32, 2.33, 2.35], "species C": [2.2, 2.23]}, "height_over_the_clean_face's_outermost_heavy_atom_ang": 0.2, "binding_energy_eV": {"r²SCAN": 853.11, "RPBE": 853.07, "PBEsol": 853.07}, "shifts": [{"from": "the substrate's own line", "eV": {"r²SCAN": -0.63, "RPBE": -0.61, "PBEsol": -0.59}, "initial-state_part_in_r²SCAN_eV": -0.63, "final-state_part_in_r²SCAN_eV": 0.0}], "in_r²SCAN": {"bader_charge_without_and_with_the_hole_e": [-0.39, -0.03], "correction_for_the_hole's_images_already_included_eV": 0.0}}, {"line": "Ni 2p3/2", "atom": "Ni8", "which_is": "surface Ni bonded to 4 Si, and to Mg of the species", "atoms_like_it_with_itself": 1, "bond_lengths_ang": {"Si": [2.2, 2.22, 2.27, 2.35], "species Mg": [2.67]}, "height_over_the_clean_face's_outermost_heavy_atom_ang": 0.0, "binding_energy_eV": {"r²SCAN": 853.09, "RPBE": 853.05, "PBEsol": 853.04}, "shifts": [{"from": "the substrate's own line", "eV": {"r²SCAN": -0.65, "RPBE": -0.63, "PBEsol": -0.63}, "initial-state_part_in_r²SCAN_eV": -0.73, "final-state_part_in_r²SCAN_eV": 0.08}], "in_r²SCAN": {"bader_charge_without_and_with_the_hole_e": [-0.73, -0.28], "correction_for_the_hole's_images_already_included_eV": 0.0}}], "agreement_of_the_functionals": {"shifts_whose_sign_they_agree_on": 7, "shifts_whose_sign_they_disagree_on": 0, "other_shifts_within_0.1_eV_of_zero_in_one_or_more": 1, "their_mean_span": "0.07 eV, or 9% of the shifts' mean size"}, "clean_face's_top_atoms'_binding_energies_in_r²SCAN_eV": ["Si bonded to 4 Ni and Si, 0.0 Å deep: 98.99", "Ni bonded to 4 Si, 0.0 Å deep: 852.90", "Si bonded to 5 Ni, 0.0 Å deep: 99.49", "Ni bonded to 5 Si, 0.1 Å deep: 852.82", "Ni bonded to 6 Si, 1.4 Å deep: 853.49", "Si bonded to 6 Ni and Si, 1.7 Å deep: 99.35", "Ni bonded to 6 Si, 2.0 Å deep: 853.55"], "structure": {"about": "In Å, with z along the outward normal. The atoms with lines are numbered, and the rest of the species and the slab's nearest atoms follow.", "cell_ang": [[10.179, 0.0, 0.0], [0.0, 11.095, 0.0], [0.0, 0.0, 21.0]], "atoms": ["Mg1 0.00 0.00 0.00", "C2 3.26 -5.85 -0.15", "C3 3.34 -3.52 0.26", "C4 0.81 0.65 2.09", "Ni5 3.98 -3.43 -1.86", "Si6 3.04 -5.88 -2.06", "Ni7 1.44 -4.22 -1.85", "Ni8 -1.12 1.24 -2.09", "C 4.13 -4.66 0.03", "C 1.87 -5.30 0.06", "C 1.95 -3.93 0.28", "H 5.20 -4.73 0.20", "H 3.54 -6.78 0.33", "H 1.00 -5.93 0.17", "H 1.13 -3.30 0.61", "H 3.70 -2.57 0.61", "C -1.36 -0.07 1.89", "C -0.52 -1.21 1.92", "C 0.82 -0.77 2.05", "C -0.53 1.08 1.99", "H -2.43 -0.07 1.80", "H -0.86 -2.24 1.88", "H 1.69 -1.40 2.13", "H 1.68 1.28 2.19", "H -0.87 2.11 2.00", "Si -0.12 0.25 -3.78", "Si 2.40 -3.37 -3.65", "Si 0.58 2.65 -1.98", "Si -2.66 2.10 -3.51", "Ni 1.50 -6.87 -3.46", "Si 5.85 -2.10 -2.09", "Si 0.01 -5.14 -3.44", "Ni 4.04 -7.44 -3.50", "Si -1.91 -0.98 -2.07", "Si 0.62 -2.04 -2.11", "Si 4.91 -5.16 -3.47", "Ni 4.10 -1.91 -3.91", "Ni 1.43 0.42 -2.11", "Si 3.29 -0.94 -2.04", "Ni -3.66 0.50 -2.15", "Ni -1.12 -3.58 -2.14", "Ni 6.49 -4.34 -2.11", "Ni -1.03 3.70 -3.44", "Ni -1.10 1.64 -5.31", "Si 3.13 -6.28 -5.27", "Ni 1.45 -4.76 -5.29", "Ni 3.96 -4.09 -5.29", "Si -4.54 2.69 -2.02", "Si 2.41 -9.06 -3.54"]}, "run_times": ["the ground state of a slab in VASP, in PBEsol and then RPBE and then r²SCAN (101 atoms): 2,402 s on 16 vCPUs (Intel Xeon).", "a core hole of a slab in VASP, in PBEsol and then RPBE and then r²SCAN, 8 runs (101 atoms): 1,291 to 2,225 s each on 16 vCPUs (AMD EPYC, Intel Xeon)."]}